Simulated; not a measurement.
{"series": "Binding of L, with a charge of −1, to give Zr(IV) with 4 × L, at a net charge of 0", "what_changes": "the ligand L", "about": "These values are gathered from the members' own records, and the series may have further members that aren't given here. A pair of members is compared in the methods that have both. The methods disagree on it if two put it in opposite orders, each by more than any stated margin, and it's otherwise too close to tell if one is within that margin. Signs are counted likewise. A percentage is null where the mean size is within the margin. Agreement between methods doesn't show that they're right.", "quantities": [{"quantity": "log₁₀ K of binding, with 12 outer waters", "methods_and_checks": ["Single points in def2-TZVPD and SMD water, with any CCSD(T) in a local approximation (DLPNO) and near its basis limit, on B3LYP-D4's structures and vibrations of the lowest forms that a learned potential proposed, at 25 °C. Any CCSD(T) has ωB97M-V's outer waters. All methods share their arrangements, which scatter by about 6 kJ/mol a solute, so small differences between members may be chance. Against 553 binding constants that were measured, or follow from measured constants, ωB97M-V's values with 12 outer waters were 2.5 powers of ten off on average (50% of their mean size), with a mean error of +1.8. The other methods' average misses were: PBE0-D3(BJ) 3.3, r²SCAN-D4 2.9, CCSD(T) 2.5 (on 131). Between like-charged cases that differ only in the ion or the ligand, the 2741 changes were off by 67% of their measured mean size, and 92% of the 1754 of a power of ten or more had the right sign. Within one oxidation state, the 2708 changes were off by 67% of their measured mean size, and 92% of the 1736 of a power of ten or more had the right sign. The check of ωB97M-V, whose marks were 2 powers of ten, 50% and 85%, was missed."], "members": [{"member": "chloride, as Cl⁻", "note": "[ZrCl₃(H₂O)₄]⁺ + Cl⁻ ⇌ [ZrCl₄(H₂O)₂] + 2 H₂O.", "ωB97M-V": -6.5, "PBE0-D3(BJ)": -2.8, "r²SCAN-D4": -5.0, "CCSD(T)": -3.9}, {"member": "fluoride, as F⁻", "note": "[ZrF₃(H₂O)₅]⁺ + F⁻ ⇌ [ZrF₄(H₂O)₄] + H₂O.", "ωB97M-V": 6.8, "PBE0-D3(BJ)": 7.4, "r²SCAN-D4": 7.4, "CCSD(T)": 8.6}], "agreement": {"margin": 0.5, "all methods": {"on_each_member's_sign": {"agree": 2, "disagree": 0}, "on_each_pair's_order": {"agree": 1, "disagree": 0}}, "PBE0-D3(BJ) against ωB97M-V": {"on_each_member's_sign": {"agree": 2, "disagree": 0}, "on_each_pair's_order": {"agree": 1, "disagree": 0}, "mean_difference": 2.15, "mean_absolute_difference_as_percent_of_the_mean_size": 32.3, "mean_absolute_difference_in_changes_between_members_as_percent_of_their_mean_size": 23.3}, "r²SCAN-D4 against ωB97M-V": {"on_each_member's_sign": {"agree": 2, "disagree": 0}, "on_each_pair's_order": {"agree": 1, "disagree": 0}, "mean_difference": 1.05, "mean_absolute_difference_as_percent_of_the_mean_size": 15.8, "mean_absolute_difference_in_changes_between_members_as_percent_of_their_mean_size": 6.8}, "CCSD(T) against ωB97M-V": {"on_each_member's_sign": {"agree": 2, "disagree": 0}, "on_each_pair's_order": {"agree": 1, "disagree": 0}, "mean_difference": 2.2, "mean_absolute_difference_as_percent_of_the_mean_size": 33.1, "mean_absolute_difference_in_changes_between_members_as_percent_of_their_mean_size": 6.0}}}, {"quantity": "log₁₀ K of binding, with no outer waters", "methods_and_checks": ["Single points in def2-TZVPD and SMD water, with any CCSD(T) in a local approximation (DLPNO) and near its basis limit, on B3LYP-D4's structures and vibrations of the lowest forms that a learned potential proposed, at 25 °C. Each species' form was chosen by ωB97M-V, allowing for outer waters, and so needn't be its lowest without them, or in another method. Against 553 binding constants that were measured, or follow from measured constants, ωB97M-V's values with no outer waters were 9.3 powers of ten off on average (185% of their mean size), with a mean error of +9.3. The other methods' average misses were: PBE0-D3(BJ) 10.0, r²SCAN-D4 10.1, LC-ωPBE-D3(BJ) 10.4, CCSD(T) 9.1 (on 188). Between like-charged cases that differ only in the ion or the ligand, the 2741 changes were off by 121% of their measured mean size, and 93% of the 1754 of a power of ten or more had the right sign. Within one oxidation state, the 2708 changes were off by 120% of their measured mean size, and 93% of the 1736 of a power of ten or more had the right sign. The check of ωB97M-V, whose marks were 2 powers of ten, 50% and 85%, was missed."], "members": [{"member": "chloride, as Cl⁻", "note": "[ZrCl₃(H₂O)₄]⁺ + Cl⁻ ⇌ [ZrCl₄(H₂O)₂] + 2 H₂O.", "ωB97M-V": 8.4, "PBE0-D3(BJ)": 10.6, "r²SCAN-D4": 9.6, "LC-ωPBE-D3(BJ)": 9.6, "CCSD(T)": 11.0}, {"member": "fluoride, as F⁻", "note": "[ZrF₃(H₂O)₅]⁺ + F⁻ ⇌ [ZrF₄(H₂O)₄] + H₂O.", "ωB97M-V": 21.8, "PBE0-D3(BJ)": 21.7, "r²SCAN-D4": 22.8, "LC-ωPBE-D3(BJ)": 20.9, "CCSD(T)": 23.7}], "agreement": {"margin": 0.5, "all methods": {"on_each_member's_sign": {"agree": 2, "disagree": 0}, "on_each_pair's_order": {"agree": 1, "disagree": 0}}, "PBE0-D3(BJ) against ωB97M-V": {"on_each_member's_sign": {"agree": 2, "disagree": 0}, "on_each_pair's_order": {"agree": 1, "disagree": 0}, "mean_difference": 1.05, "mean_absolute_difference_as_percent_of_the_mean_size": 7.6, "mean_absolute_difference_in_changes_between_members_as_percent_of_their_mean_size": 17.2}, "r²SCAN-D4 against ωB97M-V": {"on_each_member's_sign": {"agree": 2, "disagree": 0}, "on_each_pair's_order": {"agree": 1, "disagree": 0}, "mean_difference": 1.1, "mean_absolute_difference_as_percent_of_the_mean_size": 7.3, "mean_absolute_difference_in_changes_between_members_as_percent_of_their_mean_size": 1.5}, "LC-ωPBE-D3(BJ) against ωB97M-V": {"on_each_member's_sign": {"agree": 2, "disagree": 0}, "on_each_pair's_order": {"agree": 1, "disagree": 0}, "mean_difference": 0.15, "mean_absolute_difference_as_percent_of_the_mean_size": 7.0, "mean_absolute_difference_in_changes_between_members_as_percent_of_their_mean_size": 15.7}, "CCSD(T) against ωB97M-V": {"on_each_member's_sign": {"agree": 2, "disagree": 0}, "on_each_pair's_order": {"agree": 1, "disagree": 0}, "mean_difference": 2.25, "mean_absolute_difference_as_percent_of_the_mean_size": 14.9, "mean_absolute_difference_in_changes_between_members_as_percent_of_their_mean_size": 5.2}}}, {"quantity": "the product's shortest bond from the centre to that ligand, in Å", "methods_and_checks": ["B3LYP-D4 in C-PCM water, with no outer waters. Each species' form was chosen by ωB97M-V, allowing for outer waters, and so needn't be its lowest without them, or in another method."], "members": [{"member": "chloride, as Cl⁻", "note": "In [ZrCl₄(H₂O)₂].", "B3LYP-D4": 2.406}, {"member": "fluoride, as F⁻", "note": "In [ZrF₄(H₂O)₄].", "B3LYP-D4": 2.008}]}]}